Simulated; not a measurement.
{"material": "amorphous SiO₂/largely crystalline HfO₂ with an oxide layer of 75% Ce and 25% Ga", "family": "dipole layers between amorphous silica and largely crystalline hafnia", "design": {"dopant": "Ce", "codopant": "Ga", "share": 25}, "added_cations_1e14_per_cm2": {"Ce": 5.44, "Ga": 1.81}, "method": "Learned potentials made this structure. NEP89 quenched the two films, and PET-MAD relaxed them, and then, with every mass set to 25 u, melted the middle of the stack at 5000 K, held it at 3200 K for 4.5 ps, cooled it to 1400 K in 9 ps and then to 100 K, and relaxed it. r²SCAN at 500 eV (PAW, Γ point, dipole correction) then relaxed it for up to 12 steps, towards 0.12 eV/Å. Atoms tagged 0 stayed where the potentials put them, and those tagged 2 moved as one body. The undoped stacks' and crystalline oxides' values were calculated beforehand in the DFT code, with the same PAW files. A threshold shift is the vacuum step of a blank, which is the same stack with a layer of HfO₂, less this stack's.", "check_against_measurements": "This method missed its check: for six elements, differences between mean shifts were 0.32 V off, where 0.25 was allowed and predicting no change gives 0.44. That supports a large change's direction, and not its size. The other quantities are unchecked. No measured shift was compared for Ce. No measured shift was compared for Ga.", "limits": "There is no silicon channel, gate metal or fixed charge, and the layer was put at the interface by hand. The potentials have no explicit long-range electrostatics. PET-MAD's energies favour large dipoles more than r²SCAN's do, so it probably exaggerates differences between layers. The slab's free faces can set its gap. The melt's height is fixed by an assumed volume for each oxide, which the added thickness mostly repeats.", "note": "This is one small glass. Its step scatters from glass to glass by 0.6 to 1.2 V, depending on the layer, so only the mean of many is a prediction. A state's shares are as the DFT code divides it among the atoms, and another division would give other shares.", "zero_of_the_shifts": "The blank only adds HfO₂ to HfO₂, which should shift nothing, yet its vacuum step lies 0.26 ± 0.05 V from that of the stack with no layer, for an unknown cause. So the zero of these shifts is unsure by about that much, and those from the blank were mostly more negative than the measured ones.", "threshold_shift_of_all_cells_V": {"mean": -0.463, "standard_error": 0.065, "cells": 123, "mean_from_the_stack_with_no_layer": -0.201}, "r2SCAN": {"vacuum_step_hafnia_less_silica_eV": -1.032, "slab_gap_eV": 1.172, "highest_filled_state_shares": {"O": 0.94, "Si": 0.0, "Hf": 0.03, "Ce": 0.02, "Ga": 0.01}, "lowest_empty_state_shares": {"O": 0.05, "Si": 0.0, "Hf": 0.0, "Ce": 0.95, "Ga": 0.0}, "threshold_shift_V": -0.333, "largest_force_left_eV_per_angstrom": 0.1, "dopants": {"Ce": {"effective_coordination_number": 5.61, "oxygen_bond_angstrom": 2.269, "share_of_its_oxygens_on_Si": 0.35, "share_of_its_oxygens_on_Hf": 0.74}, "Ga": {"effective_coordination_number": 4.25, "oxygen_bond_angstrom": 1.87, "share_of_its_oxygens_on_Si": 0.33, "share_of_its_oxygens_on_Hf": 0.78}}, "Si_O_Si_bridges": 39, "oxygens_on_one_Si": 18, "O_O_bonds": 0}, "structure_from_the_learned_potentials": {"cell_angstrom": [10.5, 10.5, 29.0], "elements": "O O O O O Si Si O Si Si Si Si O O O O O O Si O O O Si O Si Si O Si Si O O O O O O Si O O O O Si O O O O Si Si Si O O O Si Si Si O O O O O O O Si O O O Si O O Si Si O O Hf O O O Hf Hf O O O O Hf O O Hf O O Hf O Hf O O O Hf O O O O O Hf Hf O O O O O O O Hf O O O O O O O Hf Hf Hf Hf O O O O O Hf O O Hf Hf O O Hf Hf O O Hf Hf O Hf Hf O O O O O O Ce O O O Ce O Ce Ga O Ga Ce O O Ce O O O Ce O", "tags": "00011101110100101100001110110011101000110001010010101100001001111000111112211211212111211122221112222112222221121112112221112222221211211211122111111111111111111111111", "positions_angstrom": [[0.65, 7.372, 8.485], [7.923, 1.244, 8.713], [8.606, 9.774, 5.7], [8.669, 1.674, 13.334], [2.999, 0.485, 10.778], [7.642, 7.029, 9.89], [7.054, 9.508, 6.143], [4.793, 1.914, 11.835], [8.094, 2.839, 9.084], [5.741, 8.226, 12.091], [3.577, 5.791, 7.075], [0.256, 9.17, 14.399], [9.646, 9.429, 8.008], [1.666, 3.479, 5.148], [9.008, 7.896, 10.005], [0.365, 2.667, 7.246], [10.444, 3.488, 12.31], [3.031, 5.123, 11.13], [6.63, 6.561, 6.878], [2.725, 1.775, 6.77], [2.504, 6.864, 6.476], [7.392, 6.573, 8.323], [2.817, 3.702, 14.999], [0.919, 7.727, 14.227], [7.037, 4.416, 11.346], [6.426, 0.661, 8.451], [5.366, 0.661, 9.653], [0.233, 2.943, 10.821], [10.016, 9.482, 6.44], [9.395, 3.806, 5.376], [9.415, 3.023, 9.93], [5.526, 1.054, 14.482], [3.721, 2.946, 9.609], [0.58, 0.2, 6.257], [7.317, 10.454, 15.806], [1.262, 1.297, 7.26], [8.175, 3.65, 7.689], [7.003, 2.709, 5.449], [6.908, 3.339, 10.097], [5.601, 4.809, 11.923], [0.353, 3.848, 6.1], [1.536, 0.612, 8.688], [5.041, 6.431, 7.167], [3.385, 3.048, 13.639], [3.737, 4.37, 6.33], [9.152, 3.232, 13.297], [5.783, 1.675, 5.758], [3.136, 2.977, 5.764], [7.883, 3.974, 12.631], [4.432, 2.27, 5.031], [9.394, 9.447, 13.573], [7.929, 3.869, 6.102], [2.797, 4.34, 9.759], [1.454, 0.279, 10.242], [6.676, 9.743, 7.716], [6.801, 7.912, 5.973], [5.627, 1.62, 7.393], [6.175, 0.134, 5.317], [4.372, 7.4, 12.299], [0.434, 5.36, 6.716], [0.163, 8.031, 6.023], [10.266, 8.518, 9.219], [0.719, 9.33, 10.284], [7.844, 5.667, 10.706], [0.609, 1.376, 11.044], [0.928, 6.899, 6.929], [2.892, 5.455, 8.507], [7.207, 5.324, 5.991], [4.239, 1.584, 10.372], [5.863, 7.56, 14.847], [1.299, 3.738, 9.912], [9.484, 3.826, 14.752], [1.402, 0.426, 16.366], [1.542, 0.143, 21.956], [10.286, 8.248, 23.966], [5.143, 6.465, 18.224], [3.323, 7.806, 18.379], [3.289, 1.56, 22.439], [1.676, 2.821, 15.737], [6.975, 4.05, 20.045], [6.79, 0.19, 23.91], [5.099, 9.118, 17.957], [10.287, 6.808, 22.442], [2.985, 7.227, 16.519], [5.21, 3.849, 18.33], [6.792, 7.849, 18.49], [5.038, 7.923, 22.152], [3.529, 6.654, 20.251], [8.658, 10.44, 19.87], [7.58, 3.762, 17.135], [5.038, 9.396, 23.541], [8.549, 5.394, 21.956], [3.288, 0.191, 23.912], [8.535, 7.92, 22.154], [1.539, 0.022, 19.762], [1.745, 9.382, 17.829], [1.69, 4.187, 17.954], [6.784, 8.249, 23.969], [5.038, 2.674, 22.149], [6.79, 5.439, 23.911], [5.039, 4.146, 23.539], [8.549, 5.347, 19.882], [10.291, 1.169, 20.383], [10.291, 5.44, 23.916], [3.289, 5.441, 23.914], [3.289, 8.25, 23.966], [8.55, 0.143, 21.956], [1.541, 5.393, 21.957], [10.291, 0.188, 23.914], [5.257, 10.47, 16.31], [10.307, 9.376, 16.042], [8.539, 2.672, 22.154], [10.022, 4.178, 19.196], [6.783, 9.292, 19.949], [3.31, 9.326, 19.866], [1.538, 7.921, 22.155], [4.976, 8.892, 15.088], [1.357, 5.134, 19.755], [3.287, 6.811, 22.441], [6.786, 6.81, 22.442], [1.539, 9.396, 23.541], [3.209, 4.12, 19.965], [6.749, 1.317, 20.352], [1.55, 1.375, 18.242], [5.043, 0.147, 21.956], [10.29, 2.999, 23.963], [8.539, 9.395, 23.541], [6.787, 3.0, 23.965], [1.541, 2.671, 22.152], [1.541, 4.145, 23.541], [6.869, 2.57, 18.692], [3.291, 2.999, 23.965], [4.044, 3.852, 16.082], [4.99, 5.23, 19.907], [6.788, 1.562, 22.44], [10.223, 6.466, 20.371], [8.419, 9.172, 18.002], [8.542, 4.145, 23.54], [5.031, 10.447, 19.816], [6.73, 6.632, 20.272], [4.008, 5.504, 12.77], [10.29, 1.558, 22.439], [5.04, 5.396, 21.955], [5.355, 1.205, 18.103], [8.367, 6.541, 18.263], [5.162, 6.088, 14.577], [2.453, 5.216, 14.415], [8.356, 1.226, 18.32], [3.231, 2.749, 18.18], [0.181, 6.0, 16.463], [6.475, 7.868, 10.669], [6.707, 7.242, 16.212], [10.319, 7.807, 17.947], [1.436, 10.341, 14.345], [5.916, 5.015, 16.483], [8.826, 0.159, 16.788], [3.375, 1.321, 20.214], [1.662, 6.595, 15.451], [10.211, 3.744, 16.737], [3.417, 0.721, 16.088], [6.713, 7.871, 13.44], [3.821, 0.868, 13.376], [10.103, 1.43, 16.363], [10.357, 9.255, 19.699], [1.568, 6.81, 18.711], [7.5, 10.48, 13.563], [5.624, 9.83, 12.294]]}, "structure_after_r2SCAN": {"cell_angstrom": [10.5, 10.5, 29.0], "elements": "O O O O O Si Si O Si Si Si Si O O O O O O Si O O O Si O Si Si O Si Si O O O O O O Si O O O O Si O O O O Si Si Si O O O Si Si Si O O O O O O O Si O O O Si O O Si Si O O Hf O O O Hf Hf O O O O Hf O O Hf O O Hf O Hf O O O Hf O O O O O Hf Hf O O O O O O O Hf O O O O O O O Hf Hf Hf Hf O O O O O Hf O O Hf Hf O O Hf Hf O O Hf Hf O Hf Hf O O O O O O Ce O O O Ce O Ce Ga O Ga Ce O O Ce O O O Ce O", "tags": "00011101110100101100001110110011101000110001010010101100001001111000111112211211212111211122221112222112222221121112112221112222221211211211122111111111111111111111111", "positions_angstrom": [[0.65, 7.372, 8.485], [7.923, 1.244, 8.713], [8.606, 9.774, 5.7], [8.919, 1.697, 13.319], [3.024, 0.509, 10.766], [7.702, 7.008, 9.868], [7.054, 9.508, 6.143], [4.901, 1.909, 11.754], [8.133, 2.832, 9.074], [5.876, 8.251, 12.036], [3.577, 5.791, 7.075], [0.578, 9.153, 14.295], [9.646, 9.429, 8.008], [1.666, 3.479, 5.148], [9.039, 7.908, 10.008], [0.365, 2.667, 7.246], [10.54, 3.581, 12.25], [3.131, 5.13, 11.118], [6.63, 6.561, 6.878], [2.725, 1.775, 6.77], [2.504, 6.864, 6.476], [7.392, 6.573, 8.323], [3.132, 3.682, 14.938], [1.247, 7.711, 14.102], [7.147, 4.418, 11.344], [6.426, 0.661, 8.451], [5.348, 0.617, 9.623], [0.289, 2.96, 10.788], [10.016, 9.482, 6.44], [9.395, 3.806, 5.376], [9.478, 2.995, 9.886], [5.879, 1.048, 14.389], [3.773, 2.959, 9.577], [0.58, 0.2, 6.257], [7.659, 10.413, 15.698], [1.262, 1.297, 7.26], [8.175, 3.65, 7.689], [7.003, 2.709, 5.449], [6.981, 3.33, 10.117], [5.72, 4.852, 11.894], [0.353, 3.848, 6.1], [1.536, 0.612, 8.688], [5.041, 6.431, 7.167], [3.654, 3.028, 13.574], [3.737, 4.37, 6.33], [9.304, 3.283, 13.282], [5.783, 1.675, 5.758], [3.136, 2.977, 5.764], [7.969, 3.949, 12.644], [4.432, 2.27, 5.031], [9.697, 9.444, 13.498], [7.929, 3.869, 6.102], [2.852, 4.349, 9.752], [1.475, 0.292, 10.244], [6.676, 9.743, 7.716], [6.801, 7.912, 5.973], [5.627, 1.62, 7.393], [6.175, 0.134, 5.317], [4.491, 7.466, 12.293], [0.434, 5.36, 6.716], [0.163, 8.031, 6.023], [10.288, 8.53, 9.216], [0.739, 9.343, 10.285], [7.96, 5.657, 10.692], [0.638, 1.392, 11.052], [0.928, 6.899, 6.929], [2.892, 5.455, 8.507], [7.207, 5.324, 5.991], [4.26, 1.588, 10.33], [6.145, 7.556, 14.746], [1.363, 3.74, 9.894], [9.665, 3.886, 14.723], [1.748, 0.408, 16.267], [1.931, 0.161, 21.833], [10.675, 8.266, 23.843], [5.525, 6.479, 18.088], [3.696, 7.82, 18.254], [3.678, 1.578, 22.316], [1.986, 2.802, 15.662], [7.35, 4.071, 19.925], [7.179, 0.208, 23.787], [5.473, 9.131, 17.842], [10.676, 6.826, 22.319], [3.31, 7.262, 16.395], [5.582, 3.866, 18.217], [7.165, 7.875, 18.388], [5.426, 7.941, 22.029], [3.918, 6.677, 20.123], [9.034, 10.477, 19.75], [7.927, 3.804, 17.046], [5.427, 9.414, 23.418], [8.938, 5.412, 21.833], [3.677, 0.208, 23.789], [8.924, 7.938, 22.031], [1.906, 0.035, 19.651], [2.104, 9.39, 17.724], [2.044, 4.211, 17.846], [7.173, 8.267, 23.846], [5.427, 2.692, 22.026], [7.179, 5.457, 23.788], [5.427, 4.163, 23.416], [8.913, 5.374, 19.769], [10.669, 1.199, 20.241], [10.68, 5.457, 23.793], [3.677, 5.459, 23.791], [3.678, 8.268, 23.843], [8.938, 0.161, 21.833], [1.93, 5.411, 21.834], [10.679, 0.206, 23.791], [5.614, 10.495, 16.212], [10.664, 9.342, 15.937], [8.928, 2.689, 22.031], [10.369, 4.203, 19.058], [7.155, 9.316, 19.833], [3.684, 9.343, 19.741], [1.927, 7.939, 22.032], [5.298, 8.904, 15.012], [1.732, 5.16, 19.641], [3.676, 6.828, 22.318], [7.175, 6.828, 22.319], [1.928, 9.413, 23.418], [3.589, 4.146, 19.845], [7.128, 1.339, 20.226], [1.921, 1.375, 18.113], [5.432, 0.165, 21.832], [10.679, 3.016, 23.84], [8.928, 9.412, 23.418], [7.176, 3.018, 23.842], [1.93, 2.689, 22.029], [1.93, 4.162, 23.418], [7.219, 2.583, 18.589], [3.68, 3.017, 23.842], [4.383, 3.834, 15.986], [5.368, 5.25, 19.789], [7.176, 1.579, 22.317], [10.599, 6.487, 20.228], [8.784, 9.194, 17.889], [8.931, 4.163, 23.417], [5.4, 10.455, 19.709], [7.107, 6.654, 20.144], [4.14, 5.56, 12.722], [10.679, 1.576, 22.316], [5.428, 5.414, 21.832], [5.71, 1.224, 17.974], [8.737, 6.568, 18.144], [5.411, 6.101, 14.503], [2.717, 5.192, 14.377], [8.712, 1.259, 18.176], [3.597, 2.761, 18.09], [0.514, 6.002, 16.394], [6.514, 7.847, 10.596], [7.058, 7.22, 16.059], [10.682, 7.801, 17.863], [1.751, 10.331, 14.219], [6.261, 5.021, 16.369], [9.174, 0.146, 16.667], [3.758, 1.346, 20.083], [1.966, 6.612, 15.375], [10.56, 3.74, 16.677], [3.76, 0.709, 15.932], [6.931, 7.862, 13.305], [4.088, 0.837, 13.345], [10.447, 1.397, 16.225], [10.719, 9.283, 19.585], [1.957, 6.817, 18.6], [7.789, 10.464, 13.458], [5.819, 9.856, 12.236]]}, "run_times": ["melt and quench of 2 cells with the learned potential PET-MAD, 64 runs (167 atoms): 2,063 to 5,001 s each on 4 vCPUs (AMD EPYC, Intel Xeon).", "r²SCAN relaxation, 128 runs (167 atoms): 434 to 13,799 s each on 16 vCPUs (AMD EPYC, Intel Xeon).", "HSE06 single point, 4 runs (167 atoms): 563 to 1,136 s each on 16 vCPUs (AMD EPYC, Intel Xeon)."]}